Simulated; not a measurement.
{"formula": "Bi2W2O9", "space_group": "Pbcn", "property": "point defect", "of": {"defect": "C on O's site", "site": ["O", "8d", 0.2498, 0.0121, 0.414]}, "method": {"name": "r²SCAN supercell at one k-point, searched from several starting structures in PBEsol, relaxed in VASP, given its energies by single points in our DFT code, corrected for its size, and set against HSE06's band edges", "program": "VASP 6.6.1 for the supercells' structures, with our DFT code for their energies, our DFT code for the band edges and the permittivity, and pydefect 0.10.1 for the correction", "known_error": "Twenty-four acceptors' levels were 0.26 eV from measured ones on average, and mostly too deep; formation energies were 0.5 eV off for Schottky and Frenkel pairs, nearly all in halides, and a like calculation of neutral oxygen vacancies was 0.8 eV off. All those tests but the oxygen vacancies' had VASP's energies for the supercells, and not our DFT code's. The cells weren't relaxed again in our DFT code, which would usually change the energies only slightly."}, "structure": {"cell": {"a": 23.837, "b": 5.437, "c": 5.458}, "sites": [["Bi", "8d", 0.1963, 0.2282, 0.134], ["W", "8d", 0.0764, 0.2543, 0.6666], ["O", "4c", 0, 0.6911, 0.25], ["O", "8d", 0.0655, 0.0423, 0.4256], ["O", "8d", 0.0879, 0.4695, 0.9937], ["O", "8d", 0.1514, 0.1809, 0.7269], ["O", "8d", 0.2498, 0.0121, 0.414]], "relaxed_in": "r²SCAN", "starting_structure": "a measured one from the Crystallography Open Database"}, "values": {"host_band_gap_eV": 3.57, "stable_charges": [4, -2], "further_charges_may_be_stable": true, "transition_levels": [{"charges": "+4/-2", "above_valence_band_eV": 2.56, "below_conduction_band_eV": 1.01}], "formation_energy_with_fermi_level_at_valence_band_top_eV": {"+4": -6.17, "+2": -0.36, "-1": 7.23, "-2": 9.18}, "formation_energy_with_fermi_level_in_mid_gap_eV": null, "growth_for_these_energies": {"favours_the_defect": "most", "chemical_potentials_from_elements_at_0_K_eV": {"C": 0.0, "O": -2.47}, "in_equilibrium_with": ["elemental Bi", "elemental C", "solid WO₃ from the Materials Project"]}}, "ground_state": {"method": "r²SCAN", "program": "our DFT code", "energy_above_hull_meV_per_atom": 0, "magnetic_order": "none"}, "notes_on_the_results": {"notes": ["Charges from +4 to −2 were calculated, in a supercell of 208 atoms whose images lie 10.9 Å apart. There, at one mean-value k-point, away from Γ, VASP relaxed 27 defect structures with PBEsol, and then, with r²SCAN, the best at each charge that the defect held. A relaxation stops, often at its first step in the second functional, once it is predicted to gain under 4 meV more in the first or 8 meV in the second, and that gain is counted. One that runs out of steps may have up to 50 meV left. The size correction (after Kumagai and Oba) uses a static permittivity of 31 to 56 by axis. Of three sites it is on the one that is lowest at a charge of −2, by 0.18 and 0.63 eV in PBEsol. Its other charges were started only there, and on another site its levels may differ. Of the five sites that O has, only three were calculated.", "Aligned by the mean electrostatic potential, HSE06's valence-band top lies 0.51 eV below r²SCAN's, and its conduction-band bottom 0.33 eV above r²SCAN's, whose gap is 2.73 eV with the supercell's settings. These values leave out spin–orbit coupling, which narrows the ground state's gap by 0.09 eV. Unless it is said below, a deep level stays put while those edges move, so its depth changes by that edge's shift.", "The formation energies and levels are from single points in our DFT code with r²SCAN, at the same k-point, on the structures that VASP relaxed: the perfect cell's and the defect's at charges of +4, +3, +2, +1, 0, −1 and −2, and also as the trapped electron distorts it. The elements' energies are our DFT code's too, as the chemical potentials are. The structures, the spins and the orbitals that decide which states count are VASP's. So are r²SCAN's own gap and band edges above.", "The level (+4/−2) takes more than one electron at once (negative U), and there the charge +3 lies 0.58 eV higher, +2 lies 0.69 eV higher, +1 lies 1.10 eV higher, 0 lies 1.31 eV higher and −1 lies 0.60 eV higher.", "At a charge of −2, it has 4 Bi at 2.20 to 2.25 Å, where O had 4 Bi at 2.18 to 2.52 Å. At a charge of +4, it has 2 O at 1.28 to 1.31 Å and 1 Bi at 2.32 Å, where O had 4 Bi at 2.18 to 2.52 Å (of which 3 Bi are now 2.90 to 4.23 Å away), and lies 1.6 Å off the site, and one O atom has moved 1.6 Å towards the defect's site.", "At a charge of +2 it or the atoms near it can rearrange, but the best such structure that was found misses being stable by 0.69 eV where it comes nearest: it has 1 O at 1.23 Å and 1 Bi at 2.27 Å, where O had 4 Bi at 2.18 to 2.52 Å (of which 3 Bi are now 2.65 to 3.63 Å away), and lies 1.1 Å off the site, and one Bi atom has moved 0.7 Å away from the defect's site.", "These numbers aren't settled, and are only for information. With the Fermi level at the valence-band top, the formation energy came out at −3.03 eV at a charge of +3. In mid-gap the formation energy came out at 0.97 eV.", "With the Fermi level at the valence-band top, the formation energy is 2.61 eV at a charge of +1 and 5.38 eV at 0. By these runs those charges are never stable.", "O₂ is taken as no richer than at 1000 K and 1 bar, and all else is at 0 K. With the Fermi level less than 1.54 eV above the valence-band top its energy is below zero, so it would form until it had pushed the Fermi level back.", "No charge more positive than +4 was calculated, though it may reach one, so a level may be missing, and the formation energy too high. Only the nearest neighbours are listed, so longer bonds may be left out. In such a compound of Bi and W, HSE06's gap may be too wide as well as too narrow, and the levels' depths err with it. The edges' error also passes into the formation energies of charged states, and of those with a shallow or localised carrier.", "The remaining notes are on the crystal's structure and ground state.", "Without spin–orbit coupling, a wide gap in r²SCAN of an oxide of Bi is typically within about 10% of the measured edge of absorption."]}, "run_times": {"this_property": ["Our DFT code, r²SCAN single point, 6 runs: from 34 s (52 atoms, 18 k-points) to 8.9 min (208 atoms, 1 k-point, charged cell) on 4 vCPUs, summing to 29 min.", "Our DFT code, r²SCAN single point, 4 runs (208 atoms, 1 k-point, spin-polarised): from 94 s to 8.0 min (charged cell) on 16 vCPUs (Intel Xeon), summing to 19 min.", "Our DFT code, HSE06 single point with band energies (52 atoms, 18 k-points, bands at 4 k-points): 5.3 min on 32 vCPUs (AMD EPYC).", "Our DFT code, r²SCAN single point with band energies (52 atoms, 30 k-points, bands at 4 k-points): 18 s on 16 vCPUs (AMD EPYC).", "Our DFT code, r²SCAN single point with band energies (52 atoms, 30 k-points, bands at 14 k-points): 2.1 min on 4 vCPUs (Intel Xeon).", "Our DFT code, r²SCAN DFPT Γ-point phonons, permittivity and Born charges with their ground state (52 atoms, 24 k-points, further k-points of its own for the field's response): 6.8 min on 16 vCPUs (AMD EPYC).", "pydefect, finite-size charge corrections, 34 runs: 3 to 11 s each on 4 vCPUs, summing to 2.3 min.", "Its runs, timed or not, include those on the perfect crystal, and any on an element, but not those behind its hull of competing phases."]}}